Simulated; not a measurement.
{"formula": "K2CaMnCl6", "space_group": "R-3", "property": "effective masses", "method": {"name": "r²SCAN+U+rVV10 without spin–orbit coupling or phonons, as the bare bands' conductivity masses, averaged over each edge's carriers at 300 K", "program": "The DFT code and BoltzTraP2 26.3.1"}, "notes": ["A carrier's mass is the harmonic mean over directions.", "The distance to the next band is the least at one k-point, among the states within 0.1 eV of the edge.", "The moments are held in their order, which a real crystal may have lost at 300 K. Another order, even of nearly the same energy, can halve or double a heavy mass.", "Values are capped at 50 mₑ. A heavier mass is only rough, and the interpolation's noise can make it far too light.", "These masses can depend strongly on the U, and with the same U two codes differed by a quarter in one of our tests. Real carriers in such a crystal may hop as small polarons, which are left out.", "The remaining notes are on the crystal's structure and ground state.", "In our tests on five chlorides and bromides, the gap in r²SCAN with a U was up to 1.5 eV too narrow.", "r²SCAN+U+rVV10 can choose the wrong magnetic order, or give one to a crystal that really has none."], "caution": "Some of these results are doubtful; see the notes after them.", "structure": {"cell": {"a": 7.293, "c": 17.299}, "sites": [["K", "6c", 0, 0, 0.2584], ["Ca", "3a", 0, 0, 0], ["Mn", "3b", 0, 0, 0.5], ["Cl", "18f", 0.0141, 0.4321, 0.2489]], "relaxed_in": "r²SCAN+U+rVV10 (U = 1.7 eV on Mn)", "starting_structure": "a calculated one from the Alexandria database"}, "values": {"electron_mass_mₑ": 8.0, "electron_masses_by_direction_mₑ": {"in the ab plane": 5.5, "along c": "over 50"}, "electron_density_of_states_mass_mₑ": 5.5, "effective_density_of_conduction_states_at_300_K_per_cm3": 3.2e+20, "distance_to_the_next_conduction_band_of_its_spin_eV": 0.03, "hole_mass_mₑ": "over 50", "hole_masses_by_direction_mₑ": {"in the ab plane": "over 50", "along c": "over 50"}, "hole_density_of_states_mass_mₑ": 31, "effective_density_of_valence_states_at_300_K_per_cm3": 4.4e+21, "distance_to_the_next_valence_band_of_its_spin_eV": 0.0}, "ground_state": {"method": "r²SCAN+U+rVV10", "program": "dft", "energy_above_hull_meV_per_atom": 23, "magnetic_order": "antiferromagnetic"}, "notes_on_the_results": {"notes": ["Electrons: 5.47 mₑ in the ab plane and 140 along c, with a harmonic mean of 8.04. Their density-of-states mass, with all bands and valleys, is 5.47 mₑ. At the edge's own wavevector, the next band of its spin lies 0.09 eV higher. Among the states within 0.1 eV of the edge, that vertical distance falls to about 0.03 eV.", "Holes: 150 mₑ in the ab plane and 94 along c, with a harmonic mean of 130. Their density-of-states mass, with all bands and valleys, is 31.3 mₑ. At the edge's own wavevector, the next band of its spin lies 0.01 eV lower. Among the states within 0.1 eV of the edge, that vertical distance falls to zero.", "The magnetic cell is twice as large as the crystal's primitive cell. That folds the bands, so the next band can be the same one, brought from another wavevector.", "The remaining notes are on the crystal's structure and ground state.", "The spins lie 7.1 Å or more apart and hardly couple, so they would be paramagnetic at all but the lowest temperatures."], "on_the_method": {"known_error": "We have no test on magnets or on bands as narrow as its electrons' and holes', whose masses depend strongly on the functional and the U, and whose real carriers often hop as small polarons."}}, "run_times": {"this_property": ["r²SCAN+U+rVV10 single point with band energies, 5 runs (20 atoms, 81 k-points, spin-polarised): from 16 s (bands at 1 k-point) to 3.2 min (bands at 320 k-points) on 16 vCPUs (Intel Xeon), summing to 8.8 min.", "BoltzTraP2, band interpolation and Boltzmann transport (20 atoms, 12 bands, 135 irreducible k-points): 3 s on 4 vCPUs (AMD EPYC).", "Together these used 2.3 vCPU-hours."]}}